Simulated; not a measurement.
{"formula": "La3Co", "space_group": "Cmcm", "property": "a calculation that gave no result", "of": {"calculation": "magnetocrystalline anisotropy", "settings": {"functional": "r2SCAN", "self-consistent": false}}, "method": {"name": "magnetocrystalline anisotropy, for the crystal as relaxed in r²SCAN", "program": "dft"}, "notes": ["The remaining notes are on the crystal's structure and ground state.", "r²SCAN puts the magnetic metals Cr, Fe and Co too low in energy beside many of their compounds, so one that has been made can seem unstable, most of all where that element is among its competing phases."], "caution": "The crystal's structure or ground state is in some doubt; see the notes after the results.", "structure": {"cell": {"a": 3.777, "b": 12.679, "c": 10.232}, "sites": [["La", "4c", 0, 0.1024, 0.25], ["La", "8f", 0, 0.3538, 0.0765], ["Co", "4c", 0, 0.7522, 0.25]], "relaxed_in": "r²SCAN", "starting_structure": "a calculated one from the Alexandria database"}, "ground_state": {"method": "r²SCAN", "program": "dft", "energy_above_hull_meV_per_atom": 78, "magnetic_order": "ferromagnetic", "kind_of_order_is_decided_in_this_method": false}, "notes_on_the_results": {"notes": ["The anisotropy is not settled, since in r²SCAN the moments shrink to 0.01 μB or less, from 0.09 in the ground state.", "The remaining notes are on the crystal's structure and ground state.", "Another structure of this formula, one from the Materials Project in space group Pnma, lies 49 meV per atom below the crystal.", "The magnetic order is undecided, since the lowest states are too close to rank with confidence. DFT often gives a metal weak moments that the real one lacks, so this one's may not be real."]}, "run_times": {"this_calculation": ["r²SCAN single point with force-theorem magnetic anisotropy (8 atoms, 192 k-points, spin-polarised): 92 s on 16 vCPUs (AMD EPYC).", "r²SCAN single point with force-theorem magnetic anisotropy, stopped by an error (8 atoms, 192 k-points, spin-polarised): 89 s on 16 vCPUs (Intel Xeon).", "Together these used 48 vCPU-minutes."]}}